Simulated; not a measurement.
{"formula": "NbRhPdPt", "space_group": "I-4m2", "property": "relaxed structure and formation energy", "method": {"name": "r²SCAN", "program": "dft", "known_error": "On alloys and other crystals with few anions or none in our tests, it missed measured formation enthalpies by 0.05 eV per atom and volumes by 1.5% on average. Its competing phases and elements may have used any of our builds. Put on one zero, their energies agreed within 0.13 meV per atom in nine of ten, but about one magnetic run in fifty ended in another state."}, "notes": ["A learned potential took the relaxation's first steps, and DFT finished it. No distortion of lower symmetry was looked for, except any that an order of spins or orbitals brings, so the crystal may be unstable against one.", "The values with spin–orbit coupling rest on a further run, with no atom moved. All the others leave it out.", "The hull is built from a list of measured and predicted phases of these elements, in the same method. Most of those were relaxed by a learned potential and then loosely by DFT, which in a few left the potential's cell as it was.", "In our tests the cohesive energies of 22 transition metals missed by 0.4 eV per atom on average, and a compound carries its elements' errors in proportion.", "The states at the Fermi level are averaged over about 0.1 eV.", "The formation energy is relative to bcc Nb, fcc Rh, fcc Pd (ferromagnetic in r²SCAN, unlike the real metal; the moments lower that metal by about 10 meV per Pd atom) and fcc Pt.", "Our list of phases has no other structure of this formula, so none was compared."], "values": {"formation_energy_eV_per_atom": -0.576, "energy_above_hull_meV_per_atom": 32, "cohesive_energy_eV_per_atom": 5.99, "band_gap_eV": 0.0, "states_at_fermi_level_per_eV_per_atom": 0.67, "unenhanced_sommerfeld_coefficient_mJ_per_K2_per_mol_of_atoms": 1.58, "density_g_per_cm3": 13.62, "volume_Å3_per_atom": 15.15, "magnetic_order": "none", "formation_energy_with_spin_orbit_eV_per_atom": -0.572, "band_gap_with_spin_orbit_eV": 0.0, "states_at_fermi_level_with_spin_orbit_per_eV_per_atom": 0.66, "dimensions_of_bonding": 3, "is_polar": false, "nearest_neighbours_Å": {"Nb–Pt": 2.77, "Nb–Rh": 2.77, "Rh–Pd": 2.77}, "neighbours": {"Nb": "4 Rh at 2.77 Å, 4 Pt at 2.77 Å and 4 Pd at 2.79 Å [cuboctahedron]", "Rh": "4 Nb at 2.77 Å, 4 Pd at 2.77 Å and 4 Pt at 2.79 Å [cuboctahedron]", "Pd": "4 Rh at 2.77 Å, 4 Pt at 2.77 Å and 4 Nb at 2.79 Å [cuboctahedron]", "Pt": "4 Nb at 2.77 Å, 4 Pd at 2.77 Å and 4 Rh at 2.79 Å [cuboctahedron]"}, "shortest_distances_of_other_pairs_Å": {"Nb–Nb": 3.95, "Rh–Rh": 3.95, "Pd–Pd": 3.95, "Pt–Pt": 3.95}, "lowest_mixture_of_other_formulas": [{"formula": "NbPdPt2", "space_group": "Pmmn", "share_of_atoms": 0.5, "formation_energy_eV_per_atom": -0.683, "structure_is_by_analogy": true}, {"formula": "NbRh3", "space_group": "P6_3/mmc", "share_of_atoms": 0.333, "formation_energy_eV_per_atom": -0.582, "structure_is_from": "the Materials Project"}, {"formula": "NbPd3", "space_group": "Pmmn", "share_of_atoms": 0.167, "formation_energy_eV_per_atom": -0.442, "structure_is_from": "the Materials Project"}], "energy_above_that_mixture_meV_per_atom": 32}, "structure": {"cell": {"a": 3.945, "c": 7.788}, "sites": [["Nb", "2a", 0, 0, 0], ["Rh", "2c", 0, 0.5, 0.25], ["Pd", "2b", 0, 0, 0.5], ["Pt", "2d", 0, 0.5, 0.75]], "relaxed_in": "r²SCAN", "before_relaxation": {"source": "a calculated one from the Alexandria database", "space_group": "I-4m2", "cell": {"a": 3.983, "c": 7.84}, "sites": [["Nb", "2a", 0, 0, 0], ["Rh", "2c", 0, 0.5, 0.25], ["Pd", "2b", 0, 0, 0.5], ["Pt", "2d", 0, 0.5, 0.75]]}}, "notes_on_the_results": {"notes": ["No lower state came from starting with parallel or opposed spins."]}, "run_times": {"relaxation_and_ground_state": ["The learned potential PET-MAD, first guess at the structure, which DFT may not use (4 atoms): 12 s on 4 vCPUs (Intel Xeon).", "r²SCAN single point, 8 runs: from 7 s (4 atoms, 600 k-points, light settings) to 37 s (8 atoms, 300 k-points, spin-polarised, light settings) on 4 vCPUs (AMD EPYC), summing to 2.2 min.", "r²SCAN relaxation (4 atoms, 600 k-points, 5 steps): 15 s on 4 vCPUs (AMD EPYC).", "r²SCAN relaxation (4 atoms, 3,456 k-points, 4 steps): 13 s on 16 vCPUs (AMD EPYC).", "r²SCAN single point with band energies (4 atoms, 800 k-points, bands at 301 k-points): 19 s on 4 vCPUs (AMD EPYC).", "r²SCAN single point with density of states (4 atoms, 15×15×15 k-mesh): 27 s on 4 vCPUs (AMD EPYC).", "r²SCAN+SOC single point with density of states (4 atoms, 15×15×15 k-mesh): 27 s on 16 vCPUs (AMD EPYC).", "Together these used 24 vCPU-minutes."]}}